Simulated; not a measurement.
{"formula": "Ta6Cr5Al", "space_group": "Immm", "property": "plasma frequency and Fermi velocity", "method": {"name": "r²SCAN", "program": "The DFT code and BoltzTraP2 26.3.1", "known_error": "In our tests on 28 metals, its plasma frequencies missed the measured ones by 13% in the median and were mostly too high, most of all in the magnets Fe and FeSn, at 1.7 and 2.6 times the measured."}, "notes": ["BoltzTraP2 interpolated the bands from 4845 irreducible k-points. The sums over the Fermi surface are at 300 K, without spin–orbit coupling. The plasma frequency is Drude's, unscreened. All electrons are taken to have one mean free path λ, which isn't calculated. Correlations that make electrons heavier are left out.", "These are the figures of the magnetic order that is given, and can change much with that order.", "The remaining notes are on the crystal's structure and ground state.", "r²SCAN puts the magnetic metals Cr, Fe and Co too low in energy beside many of their compounds, so one that has been made can seem unstable, most of all where that element is among its competing phases."], "caution": "The crystal's structure or ground state is in some doubt; see the notes after the results.", "values": {"plasma_frequency_eV": 3.49, "rms_fermi_velocity_1e5_m_per_s": 2.99, "resistivity_times_mean_free_path_1e-16_ohm_m2": 12.9, "lowest_plasma_frequency_eV": 2.6, "highest_plasma_frequency_eV": 4.04, "resistivity_times_mean_free_path_along_best_axis_1e-16_ohm_m2": 9.96, "resistivity_times_mean_free_path_along_worst_axis_1e-16_ohm_m2": 22.2}, "structure": {"cell": {"a": 4.367, "b": 6.231, "c": 13.2}, "sites": [["Ta", "4g", 0, 0.2384, 0], ["Ta", "8l", 0, 0.2546, 0.3301], ["Cr", "2b", 0, 0.5, 0.5], ["Cr", "4i", 0, 0, 0.168], ["Cr", "4j", 0.5, 0, 0.3399], ["Al", "2c", 0.5, 0.5, 0]], "relaxed_in": "r²SCAN", "starting_structure": "a guess, made by putting other elements into a known structure and scaling its cell"}, "ground_state": {"method": "r²SCAN", "program": "dft", "energy_above_hull_meV_per_atom": 119, "magnetic_order": "antiferromagnetic", "kind_of_order_is_decided_in_this_method": false}, "notes_on_the_results": {"notes": ["The plasma frequency is 4.04 eV along b, 3.66 along a and 2.60 along c, with a root mean square of 3.49. On their own k-mesh, these sums have 0.78 states per eV and atom at the Fermi level.", "The resistivity times λ is 9.96 × 10⁻¹⁶ Ω m² along b, 11.4 along a and 22.2 along c, with a harmonic mean of 12.9.", "The remaining notes are on the crystal's structure and ground state.", "The magnetic order is undecided, since the lowest states are too close to rank with confidence. DFT often gives a metal weak moments that the real one lacks, so this one's may not be real."]}, "run_times": {"this_property": ["r²SCAN single point with band energies, 32 runs (24 atoms, 240 k-points, spin-polarised): from 42 s (bands at 50 k-points) to 3.1 min (bands at 320 k-points) on 16 vCPUs (AMD EPYC), summing to 58 min.", "BoltzTraP2, band interpolation and Boltzmann transport, 5 runs (24 atoms): from 7 s (36 bands, 50 irreducible k-points) to 26 s (38 bands, 1,806 irreducible k-points) on 4 vCPUs (AMD EPYC), summing to 57 s.", "BoltzTraP2, band interpolation and Boltzmann transport (24 atoms, 38 bands, 4,845 irreducible k-points): 1.9 min on 32 vCPUs (AMD EPYC).", "Together these used 17 vCPU-hours."]}}